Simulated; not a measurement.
{"formula": "CoMn3N4", "space_group": "I-42m", "property": "magnetocrystalline anisotropy and orbital moments", "method": {"name": "r²SCAN with spin–orbit coupling, in the projected form, by second variation, summed by tetrahedra, without the spins' canting", "program": "dft", "known_error": "On 20 ferromagnetic metals in our tests, given their measured structures and orders, it had the measured easy direction for 16 and the anisotropy constant within a factor of two for 10, but another order can reverse its sign. r²SCAN has no unique form for spins that can tilt. On 60 random magnets with small cells, in the DFT code but with smearing, older PAW data and coarser k-meshes, the spin–orbit part in its multicollinear form, which we trust less, differed from the projected form's by a median of 21%, and had the other sign for 6."}, "notes": ["The anisotropy is for 0 K, and includes the dipolar energy. We haven't tested the orbital moments against measurements.", "The remaining notes are on the crystal's structure and ground state.", "r²SCAN can give a metal moments that are too large, or that the real one lacks, and can choose the wrong order.", "r²SCAN's large moments on Mn made several metals' volumes over 5% too large in our tests.", "r²SCAN puts the magnetic metals Cr, Fe and Co too low in energy beside many of their compounds, so this crystal's energy above the hull may be too high."], "values": {"anisotropy_constant_MJ_per_m3": -0.19, "anisotropy_energy_meV_per_magnetic_atom": -0.026, "easy_plane_at_right_angles_to": "c", "direction_is_clear_of_the_k_point_error": true, "field_that_turns_it_out_of_the_plane_T": 0.46, "spin_magnetisation_T": 1.07, "orbital_moments_μB": {"spins along c": {"Co": 0.066, "Mn1": -0.011, "Mn2": -0.004, "N": -0.002}, "spins along a": {"Co": 0.066, "Mn1": -0.005, "Mn2": -0.008, "N": -0.002}}}, "structure": {"cell": {"a": 4.422, "c": 8.905}, "sites": [["Co", "2a", 0, 0, 0], ["Mn", "2b", 0, 0, 0.5], ["Mn", "4d", 0, 0.5, 0.25], ["N", "8i", 0.2526, 0.2526, 0.377]], "relaxed_in": "r²SCAN", "starting_structure": "a calculated one from the Alexandria database"}, "ground_state": {"method": "r²SCAN", "program": "dft", "energy_above_hull_meV_per_atom": 93, "magnetic_order": "ferrimagnetic"}, "notes_on_the_results": {"notes": ["In the calculated order, spins are opposed in all of the Co–Mn1 pairs at 3.13 Å and in none of the Mn2–Mn2 pairs at 3.13 Å. An element's sites are numbered as they come in the structure. The real crystal's pattern can be another.", "Spin–orbit coupling is added to the collinear state by second variation. In r²SCAN the spin moments within atomic spheres are Co −1.95, Mn1 3.00, Mn2 3.05, N −0.16 μB. The magnetic atoms are taken to be those of Co, Mn1 and Mn2.", "The spins lie in the plane at right angles to c. Along c they cost 0.0264 meV per magnetic atom more, so K = −0.194 MJ/m³, to within about 0.058 from the k-points and how they are summed.", "In meV per magnetic atom, the energy along a less that along c is made of −0.0261 from spin–orbit coupling in second variation with smearing, +0.0046 from removing the smearing and −0.0049 from the dipolar fields between the atoms (without a sample's shape). Half the change in each element's spin–orbit energy is Co −0.0061, Mn −0.0178, N −0.0019. That splits what two elements cause together equally between them, and would add up to the first part if second order were exact.", "Orbital moments are means over a site's atoms, projected on orthogonalised (Löwdin) atomic orbitals, in second variation, and positive where parallel to the atom's spin.", "As a magnet it has no easy axis, and so no magnetic hardness.", "The dipolar part is summed over the spin density of the run without spin–orbit coupling. It leaves out each atom's field on itself, taking an atom to be all the points that lie nearest to it. With touching spheres as the atoms, it would be −0.0051 meV per magnetic atom, in place of −0.0049.", "In its projected form, r²SCAN sees the spin density only along the direction that is being tested, so a tilt of the spins away from that direction has no exchange field. Symmetry lets the spins cant when they lie along some of these directions. The projected form leaves out the energy of that canting, which can exceed the whole anisotropy, and reverse its sign.", "The finest k-mesh has 11,664 points. The directions' energies are summed on it by tetrahedra, which have no smearing but converge more slowly with the k-mesh. The density, the spin and orbital moments and the elements' shares have a Gaussian smearing of 0.1 eV. The PAW data and the cutoff, of 561 eV, are the defaults of the DFT code."]}, "run_times": {"this_property": ["r²SCAN single point (8 atoms, 432 k-points, spin-polarised): 27 s on 4 vCPUs (Intel Xeon).", "NumPy and SciPy, dipolar sum over the spin density: 7 s on 4 vCPUs (Intel Xeon).", "r²SCAN single point with force-theorem magnetic anisotropy, continued from the converged state, 2 runs (8 atoms, 432 k-points, spin-polarised): 6.3 min (3,456-point k-mesh for the non-self-consistent bands) and 14 min (11,664-point k-mesh for the non-self-consistent bands) on 4 vCPUs (Intel Xeon).", "Together these used 82 vCPU-minutes."]}}